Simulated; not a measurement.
{"material": "amorphous SiO₂/largely crystalline HfO₂ with an oxide layer of 75% Y and 25% Mo", "family": "dipole layers between amorphous silica and largely crystalline hafnia", "design": {"dopant": "Y", "codopant": "Mo", "share": 25}, "added_cations_1e14_per_cm2": {"Mo": 1.81, "Y": 5.44}, "method": "Learned potentials made this structure. NEP89 quenched the two films, and PET-MAD relaxed them, and then, with every mass set to 25 u, melted the middle of the stack at 5000 K, held it at 3200 K for 4.5 ps, cooled it to 1400 K in 9 ps and then to 100 K, and relaxed it. r²SCAN at 500 eV (PAW, Γ point, dipole correction) then relaxed it for up to 12 steps, towards 0.12 eV/Å. Atoms tagged 0 stayed where the potentials put them, and those tagged 2 moved as one body. The undoped stacks' and crystalline oxides' values were calculated beforehand in the DFT code, with the same PAW files. A threshold shift is the vacuum step of a blank, which is the same stack with a layer of HfO₂, less this stack's.", "check_against_measurements": "This method missed its check: for six elements, differences between mean shifts were 0.32 V off, where 0.25 was allowed and predicting no change gives 0.44. That supports a large change's direction, and not its size. The other quantities are unchecked. No measured shift was compared for Mo. Measured with Y alone, in other stacks: −0.14 V for 0.1 nm of its oxide, and −0.22 V for 0.7 nm (Zheng et al., IEEE Transactions on Electron Devices, 2022).", "limits": "There is no silicon channel, gate metal or fixed charge, and the layer was put at the interface by hand. The potentials have no explicit long-range electrostatics. PET-MAD's energies favour large dipoles more than r²SCAN's do, so it probably exaggerates differences between layers. The slab's free faces can set its gap. The melt's height is fixed by an assumed volume for each oxide, which the added thickness mostly repeats.", "note": "This is one small glass. Its step scatters from glass to glass by 0.6 to 1.2 V, depending on the layer, so only the mean of many is a prediction. A state's shares are as the DFT code divides it among the atoms, and another division would give other shares.", "zero_of_the_shifts": "The blank only adds HfO₂ to HfO₂, which should shift nothing, yet its vacuum step lies 0.26 ± 0.05 V from that of the stack with no layer, for an unknown cause. So the zero of these shifts is unsure by about that much, and those from the blank were mostly more negative than the measured ones.", "threshold_shift_of_all_cells_V": {"mean": -0.419, "standard_error": 0.08, "cells": 128, "mean_from_the_stack_with_no_layer": -0.154}, "r2SCAN": {"vacuum_step_hafnia_less_silica_eV": -2.42, "slab_gap_eV": 2.922, "highest_filled_state_shares": {"O": 0.95, "Si": 0.03, "Hf": 0.0, "Y": 0.02, "Mo": 0.01}, "lowest_empty_state_shares": {"O": 0.38, "Si": 0.0, "Hf": 0.02, "Y": 0.03, "Mo": 0.57}, "threshold_shift_V": 1.329, "largest_force_left_eV_per_angstrom": 0.177, "dopants": {"Mo": {"effective_coordination_number": 4.05, "oxygen_bond_angstrom": 1.782, "share_of_its_oxygens_on_Si": 0.0, "share_of_its_oxygens_on_Hf": 0.38}, "Y": {"effective_coordination_number": 5.46, "oxygen_bond_angstrom": 2.252, "share_of_its_oxygens_on_Si": 0.3, "share_of_its_oxygens_on_Hf": 0.57}}, "Si_O_Si_bridges": 44, "oxygens_on_one_Si": 8, "O_O_bonds": 0}, "structure_from_the_learned_potentials": {"cell_angstrom": [10.5, 10.5, 30.0], "elements": "O O O Si O O Si Si O O O O O O Si O O Si Si O O O Si O O Si Si Si Si O O O Si Si O O O O O O O O O Si O Si O O O O O O Si Si Si O Si O Si O Si O O Si O Si Si O O O O O O O Hf Hf O O O Hf O O O Hf O Hf Hf O O O O Hf O Hf O O Hf O Hf O Hf O O Hf O Hf O O O O O O Hf O O O O Hf Hf Hf O O O O O Hf O Hf O O O Hf Hf Hf O O Hf O Hf O O O O O O O O O O O O O Y O Y O O O Y O Y Y O Mo O Mo Y", "tags": "01010100010011000111100111110000001010000111001100110011100000001111001121211112211112222111111121111222212212222111221122211112121121122122112111111111111111111111111", "positions_angstrom": [[1.491, 1.993, 9.022], [3.418, 1.341, 13.115], [9.067, 2.102, 5.516], [5.996, 9.528, 11.002], [9.126, 8.83, 7.674], [5.004, 3.616, 14.323], [10.117, 4.784, 8.398], [3.852, 3.66, 6.685], [1.049, 8.034, 7.741], [3.407, 4.751, 12.677], [8.272, 7.332, 5.674], [5.706, 0.946, 8.243], [7.199, 2.156, 9.909], [0.24, 10.156, 9.276], [5.2, 6.271, 7.3], [8.322, 10.027, 5.479], [3.523, 3.583, 8.245], [1.015, 0.805, 10.09], [5.014, 4.422, 12.893], [9.544, 3.772, 12.412], [0.745, 8.579, 12.102], [2.605, 4.09, 5.773], [10.39, 8.672, 8.676], [2.292, 0.187, 10.906], [8.915, 6.322, 12.07], [6.982, 2.909, 11.32], [10.45, 2.472, 12.568], [9.054, 4.92, 11.346], [1.323, 4.971, 6.148], [8.034, 4.657, 5.87], [4.728, 7.453, 6.294], [4.507, 6.543, 8.747], [7.152, 0.854, 8.994], [3.943, 8.838, 6.59], [2.536, 7.582, 10.286], [4.949, 4.838, 6.595], [9.984, 4.778, 9.995], [9.481, 3.463, 7.694], [6.614, 1.457, 5.797], [8.233, 0.871, 7.775], [0.058, 4.29, 5.408], [7.124, 10.021, 9.914], [5.006, 0.248, 11.384], [3.861, 7.872, 9.419], [1.112, 4.947, 7.776], [1.286, 8.006, 6.128], [0.077, 1.509, 11.258], [3.661, 2.233, 10.512], [4.82, 10.1, 6.163], [6.773, 6.34, 7.561], [7.6, 4.368, 10.966], [10.403, 7.609, 9.904], [9.26, 3.594, 6.077], [5.319, 1.043, 6.653], [2.714, 2.997, 9.472], [2.155, 4.256, 10.312], [3.589, 0.983, 11.538], [9.29, 6.03, 7.759], [9.034, 8.709, 6.049], [0.013, 8.662, 5.4], [8.076, 6.075, 6.677], [2.578, 8.879, 5.74], [1.52, 6.485, 5.651], [8.101, 0.973, 6.152], [6.747, 9.093, 12.35], [2.012, 4.646, 11.844], [1.083, 7.462, 11.049], [2.748, 9.397, 13.717], [3.565, 8.89, 8.169], [4.25, 2.17, 6.257], [5.054, 8.381, 10.381], [10.152, 1.52, 13.878], [7.025, 5.529, 23.894], [8.789, 10.309, 19.234], [4.313, 5.766, 23.994], [4.639, 9.631, 20.385], [9.234, 8.124, 17.131], [8.772, 9.139, 14.086], [2.678, 2.588, 18.223], [4.429, 1.863, 24.033], [8.337, 0.414, 24.036], [0.39, 5.691, 17.266], [10.248, 3.821, 19.805], [9.761, 9.158, 20.43], [6.338, 9.292, 17.931], [7.094, 7.456, 23.207], [1.53, 3.722, 22.424], [5.391, 7.479, 24.426], [0.11, 3.646, 24.013], [7.59, 4.159, 20.827], [2.269, 6.836, 20.956], [1.978, 4.293, 17.346], [6.417, 4.199, 16.86], [7.132, 0.549, 18.245], [8.567, 1.415, 21.633], [3.581, 8.981, 16.2], [9.687, 9.236, 23.829], [3.364, 9.368, 21.932], [3.758, 5.751, 20.359], [4.689, 7.548, 19.73], [9.831, 1.86, 19.928], [8.153, 8.214, 24.6], [8.44, 6.339, 22.062], [9.303, 5.266, 23.587], [5.82, 2.112, 22.6], [6.847, 3.828, 18.744], [2.843, 2.272, 22.951], [5.023, 5.553, 22.179], [0.715, 10.482, 20.509], [2.458, 5.178, 23.43], [3.107, 0.155, 24.193], [8.612, 9.17, 22.118], [6.515, 4.034, 22.445], [5.03, 6.758, 16.91], [2.778, 3.942, 20.766], [0.705, 7.611, 15.201], [10.386, 6.926, 24.073], [4.302, 9.093, 23.663], [10.055, 1.578, 16.159], [3.984, 2.529, 19.674], [4.76, 3.813, 24.508], [5.621, 0.174, 24.153], [8.148, 3.453, 23.492], [5.765, 5.772, 13.364], [9.981, 7.312, 19.852], [9.222, 5.478, 20.281], [2.94, 5.851, 18.474], [9.514, 1.958, 23.37], [7.869, 5.672, 18.754], [0.335, 0.508, 23.98], [3.169, 1.122, 15.823], [5.515, 5.292, 15.558], [6.957, 0.273, 22.527], [3.681, 7.755, 17.937], [0.972, 3.126, 15.977], [3.006, 7.506, 23.889], [1.816, 0.376, 22.46], [5.154, 4.241, 19.797], [1.422, 6.983, 22.682], [5.927, 8.927, 22.26], [0.5, 2.048, 21.853], [0.165, 5.29, 22.005], [0.964, 8.952, 22.796], [3.603, 9.684, 18.699], [3.313, 4.647, 16.0], [7.153, 6.545, 15.424], [6.319, 0.197, 20.474], [8.181, 2.343, 18.824], [8.111, 0.975, 16.319], [0.643, 10.49, 15.971], [0.164, 1.488, 18.088], [1.566, 8.325, 17.817], [7.604, 7.328, 13.369], [5.49, 3.461, 11.719], [7.146, 7.347, 17.434], [5.613, 1.968, 18.54], [7.493, 1.944, 12.497], [1.405, 3.336, 12.734], [7.491, 0.337, 13.89], [3.5, 0.954, 20.693], [2.026, 0.326, 17.707], [0.363, 9.523, 13.872], [5.501, 10.214, 14.581], [3.773, 10.16, 14.883], [1.183, 6.014, 11.868], [0.306, 7.43, 16.878], [2.852, 2.961, 14.516]]}, "structure_after_r2SCAN": {"cell_angstrom": [10.5, 10.5, 30.0], "elements": "O O O Si O O Si Si O O O O O O Si O O Si Si O O O Si O O Si Si Si Si O O O Si Si O O O O O O O O O Si O Si O O O O O O Si Si Si O Si O Si O Si O O Si O Si Si O O O O O O O Hf Hf O O O Hf O O O Hf O Hf Hf O O O O Hf O Hf O O Hf O Hf O Hf O O Hf O Hf O O O O O O Hf O O O O Hf Hf Hf O O O O O Hf O Hf O O O Hf Hf Hf O O Hf O Hf O O O O O O O O O O O O O Y O Y O O O Y O Y Y O Mo O Mo Y", "tags": "01010100010011000111100111110000001010000111001100110011100000001111001121211112211112222111111121111222212212222111221122211112121121122122112111111111111111111111111", "positions_angstrom": [[1.491, 1.993, 9.022], [3.51, 1.441, 13.117], [9.067, 2.102, 5.516], [6.004, 9.567, 11.0], [9.126, 8.83, 7.674], [5.139, 3.886, 14.284], [10.117, 4.784, 8.398], [3.852, 3.66, 6.685], [1.049, 8.034, 7.741], [3.484, 4.859, 12.599], [8.272, 7.332, 5.674], [5.706, 0.946, 8.243], [7.198, 2.17, 9.895], [0.247, 10.155, 9.299], [5.2, 6.271, 7.3], [8.322, 10.027, 5.479], [3.523, 3.583, 8.245], [0.999, 0.832, 10.091], [5.121, 4.614, 12.81], [9.604, 3.89, 12.415], [0.806, 8.627, 12.078], [2.605, 4.09, 5.773], [10.39, 8.672, 8.676], [2.266, 0.267, 10.97], [8.964, 6.41, 11.996], [7.02, 2.982, 11.272], [10.519, 2.594, 12.495], [9.097, 4.995, 11.313], [1.323, 4.971, 6.148], [8.034, 4.657, 5.87], [4.728, 7.453, 6.294], [4.507, 6.543, 8.747], [7.152, 0.854, 8.994], [3.943, 8.838, 6.59], [2.564, 7.607, 10.281], [4.949, 4.838, 6.595], [10.046, 4.796, 9.992], [9.481, 3.463, 7.694], [6.614, 1.457, 5.797], [8.233, 0.871, 7.775], [0.058, 4.29, 5.408], [7.139, 10.026, 9.908], [4.996, 0.292, 11.325], [3.888, 7.884, 9.417], [1.112, 4.947, 7.776], [1.286, 8.006, 6.128], [0.052, 1.601, 11.206], [3.648, 2.311, 10.537], [4.82, 10.1, 6.163], [6.773, 6.34, 7.561], [7.668, 4.416, 10.898], [10.418, 7.619, 9.907], [9.26, 3.594, 6.077], [5.319, 1.043, 6.653], [2.697, 3.024, 9.46], [2.181, 4.336, 10.245], [3.601, 1.044, 11.526], [9.29, 6.03, 7.759], [9.034, 8.709, 6.049], [0.013, 8.662, 5.4], [8.076, 6.075, 6.677], [2.578, 8.879, 5.74], [1.52, 6.485, 5.651], [8.101, 0.973, 6.152], [6.778, 9.216, 12.353], [2.081, 4.728, 11.774], [1.114, 7.5, 11.032], [2.976, 9.483, 13.592], [3.565, 8.89, 8.169], [4.25, 2.17, 6.257], [5.077, 8.401, 10.387], [10.265, 1.669, 13.812], [7.683, 5.911, 23.546], [9.327, 10.693, 18.989], [4.971, 6.148, 23.646], [5.354, 9.894, 19.967], [9.244, 8.393, 17.082], [8.94, 9.292, 14.0], [3.106, 2.893, 18.025], [5.088, 2.246, 23.685], [8.995, 0.797, 23.688], [0.549, 6.018, 17.31], [11.01, 4.208, 19.281], [10.398, 9.559, 20.078], [6.638, 9.685, 18.052], [7.752, 7.839, 22.859], [2.189, 4.104, 22.077], [6.049, 7.861, 24.079], [0.769, 4.028, 23.665], [8.405, 4.434, 20.539], [3.036, 7.273, 20.654], [2.115, 4.548, 17.347], [6.352, 4.978, 17.064], [7.613, 0.907, 18.068], [9.202, 1.79, 21.307], [3.529, 9.485, 16.148], [10.345, 9.619, 23.481], [4.06, 9.73, 21.582], [4.397, 6.05, 20.039], [5.335, 7.685, 19.178], [10.402, 2.274, 19.618], [8.812, 8.597, 24.252], [9.098, 6.721, 21.715], [9.961, 5.648, 23.24], [6.478, 2.495, 22.252], [7.375, 4.194, 18.589], [3.502, 2.655, 22.604], [5.681, 5.935, 21.831], [1.326, 10.897, 20.195], [3.117, 5.561, 23.083], [3.766, 0.537, 23.845], [9.27, 9.552, 21.77], [7.173, 4.417, 22.098], [5.002, 7.365, 16.414], [3.347, 4.301, 20.408], [0.791, 7.861, 15.266], [11.044, 7.308, 23.725], [4.96, 9.475, 23.315], [10.354, 1.826, 15.992], [4.534, 2.855, 19.374], [5.418, 4.196, 24.16], [6.279, 0.556, 23.806], [8.806, 3.835, 23.144], [5.825, 6.009, 13.215], [10.531, 7.687, 19.504], [9.883, 5.827, 19.89], [3.28, 6.087, 18.293], [10.172, 2.34, 23.022], [8.36, 6.027, 18.55], [0.993, 0.891, 23.633], [3.476, 1.503, 15.674], [5.518, 5.674, 15.422], [7.615, 0.655, 22.18], [3.75, 8.056, 17.73], [1.134, 3.455, 15.861], [3.664, 7.889, 23.541], [2.474, 0.759, 22.112], [5.865, 4.398, 19.911], [2.081, 7.366, 22.334], [6.586, 9.31, 21.912], [1.124, 2.469, 21.495], [0.817, 5.659, 21.62], [1.623, 9.335, 22.448], [3.893, 9.853, 18.638], [3.38, 4.98, 15.892], [7.251, 6.794, 15.326], [6.9, 0.678, 20.194], [8.754, 2.738, 18.441], [8.405, 1.167, 16.13], [0.979, 10.785, 15.763], [0.639, 1.747, 17.86], [1.658, 8.747, 17.772], [7.744, 7.504, 13.301], [5.545, 3.58, 11.677], [7.127, 7.552, 17.382], [6.15, 2.367, 18.21], [7.548, 2.064, 12.473], [1.494, 3.406, 12.637], [7.662, 0.478, 13.872], [4.158, 1.292, 20.374], [2.471, 0.622, 17.501], [0.539, 9.644, 13.823], [5.645, 10.367, 14.562], [3.901, 10.479, 14.675], [1.219, 6.065, 11.861], [0.365, 7.758, 16.943], [2.969, 3.273, 14.471]]}, "run_times": ["melt and quench of 2 cells with the learned potential PET-MAD, 64 runs (167 atoms): 3,238 to 5,527 s each on 4 vCPUs (AMD EPYC, Intel Xeon).", "r²SCAN relaxation, 128 runs (167 atoms): 131 to 953 s each on 16 vCPUs (AMD EPYC, Intel Xeon).", "HSE06 single point, 4 runs (167 atoms): 482 to 805 s each on 16 vCPUs (AMD EPYC, Intel Xeon)."]}